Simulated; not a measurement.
{"formula": "Na4P2S6", "space_group": "C2/m", "property": "refractive index and optical absorption", "method": {"name": "r²SCAN by independent particles, moved to HSE06's gap, without excitons, local fields, phonons or spin–orbit coupling", "program": "dft", "known_error": "In our tests on 54 crystals with direct gaps over 1.2 eV, it missed the refractive index measured below the gap by 3% on average, while Abbe numbers were about a quarter too high, and absorption near the edge was often only half the measured."}, "notes": ["Local fields, which are strong in a molecule or a molecular ion, would lower the index most along its bonds, and can halve the birefringence.", "The onsets share the error of HSE06's gap. In our tests on 150 semiconductors to which it gave 1 to 4 eV, HSE06 missed the measured gap by 0.3 eV on average, and was up to about 1 eV too narrow in ionic ones.", "Coordinates of k are in the reciprocal axes of the conventional cell.", "The remaining notes are on the crystal's structure and ground state.", "The gap in r²SCAN is typically 20 to 30% too narrow, by our tests."], "caution": "The crystal's structure or ground state is in some doubt; see the notes after the results.", "structure": {"cell": {"a": 6.747, "b": 11.214, "c": 7.53, "beta": 107.03}, "sites": [["Na", "4g", 0, 0.1627, 0], ["Na", "4h", 0, 0.3159, 0.5], ["P", "4i", 0.4457, 0, 0.8421], ["S", "4i", 0.2947, 0, 0.2426], ["S", "8j", 0.2232, 0.3488, 0.2314]], "relaxed_in": "r²SCAN", "starting_structure": "a calculated one from the Materials Project"}, "values": {"refractive_index_at_long_wavelengths": 2.02, "electronic_permittivity": 4.08, "refractive_index_at_589_nm": 2.09, "refractive_index_at_589_nm_by_polarisation": {"perpendicular to the ab plane": 2.0, "along a": 2.11, "along b": 2.15}, "birefringence_at_long_wavelengths": 0.143, "birefringence_at_589_nm": 0.155, "abbe_number": 21, "onset_of_direct_absorption_at_1_per_μm_eV": 4.45, "onset_above_band_gap_eV": 0.6, "onset_of_direct_absorption_at_10_per_μm_eV": 4.72, "direct_absorption_at_589_nm_per_μm": 0, "efficiency_of_an_ideal_solar_cell_0.5_μm_thick_by_direct_absorption_percent": 0.0}, "ground_state": {"method": "r²SCAN", "program": "dft", "energy_above_hull_meV_per_atom": 0, "magnetic_order": "none"}, "notes_on_the_results": {"notes": ["Every transition is moved up by 0.71 eV, which makes the least direct gap 4.19 eV, as in HSE06. The band gap in HSE06 is 3.85 eV, and without phonons nothing is absorbed between the two.", "The transition across r²SCAN's least direct gap, at a point near k = (0.34, 1, −0.03), is weak: its Kane energy 2|p|²/m is 0.01 eV, as a mean over polarisations. The first transition at that point whose mean Kane energy is 1 eV or more lies 1.26 eV higher.", "Some polarisation reaches 1 per μm at 4.40 eV, and at 4.54 eV all of them do, a spread of 0.13 eV. The first polarisation lies along b and the last at 12° from c, 90° apart.", "Up to 11 eV, the mean ε₂, smoothed, has peaks of 9.0 at 6.0 eV, 8.2 at 8.7 eV and 8.9 at 9.5 eV.", "The remaining notes are on the crystal's structure and ground state.", "Learned potentials relaxed some other structures of this formula and put them higher, and DFT didn't calculate them, so one may still be lower."]}, "run_times": {"this_property": ["HSE06 single point with band energies (12 atoms, 3×3×3 k-mesh, bands at 6 k-points): 11 s on 16 vCPUs (AMD EPYC).", "r²SCAN single point with independent-particle optics, 2 runs (12 atoms, 63 k-points): 10 s (1 k-point for the optics, 24 empty bands) and 3.6 min (52 empty bands) on 4 vCPUs (AMD EPYC).", "Together these used 18 vCPU-minutes."]}}